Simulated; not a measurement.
{"formula": "Cu2C5NH4SCl", "space_group": "Pc", "property": "surface energy and band edges", "of": {"face": "(1 0 2)", "terminations": ["Cu, with H at 0.39 Å beneath it as cut", "CH2SCl, with 2 C at 0.16 Å beneath it as cut"]}, "method": {"name": "r²SCAN on a slab", "program": "dft"}, "notes": ["The slab's two sides differ, so its energy and stress are their means, and any pair of numbers is in the order of the terminations.", "The slab is bare and stoichiometric. A learned potential (PET-OMat) chose its cut.", "The remaining notes are on the crystal's structure and ground state.", "r²SCAN binds monovalent Cu in halides too weakly against divalent Cu and the metal, by 0.3 to 0.5 eV for each Cu atom in our tests against measurement. So it makes the real CuCl, CuBr and CuI unstable, and halides with less Cu too stable.", "r²SCAN puts Cu's and Ag's filled d levels too high, so such a compound's gap is typically 0.6 to 1.1 eV too narrow, and can close."], "caution": "Some of these results are doubtful; see the notes after them.", "values": {"mean_surface_energy_J_per_m2": null, "ionisation_energy_eV": null, "electron_affinity_eV": null}, "structure": {"cell": {"a": 3.882, "b": 7.864, "c": 11.383, "beta": 93.38}, "sites": [["N", "2a", 0, 0.2399, 0], ["H", "2a", 0.1807, 0.3729, 0.3918], ["H", "2a", 0.217, 0.3178, 0.8479], ["H", "2a", 0.7166, 0.4919, 0.2127], ["H", "2a", 0.7776, 0.1915, 0.1576], ["Cu", "2a", 0.0265, 0.0065, 0.468], ["Cu", "2a", 0.4407, 0.1248, 0.6734], ["C", "2a", 0.0864, 0.466, 0.4523], ["C", "2a", 0.1075, 0.3621, 0.9281], ["C", "2a", 0.83, 0.4592, 0.131], ["C", "2a", 0.8628, 0.2908, 0.1001], ["C", "2a", 0.9465, 0.4146, 0.5568], ["S", "2a", 0.9274, 0.199, 0.6001], ["Cl", "2a", 0.4499, 0.0492, 0.3305]], "relaxed_in": "r²SCAN", "starting_structure": "a measured one from the Crystallography Open Database", "slab": {"atoms": 168, "thickness_A": 18.7, "surface_cell": {"a": 7.86, "b": 14.15, "gamma": 90.0}}}, "ground_state": {"method": "r²SCAN", "program": "dft", "energy_above_hull_meV_per_atom": 238, "magnetic_order": "none"}, "notes_on_the_results": {"notes": ["As cut, the slab has an electric field inside, from a polar cut or from charge that passes between its sides, and it wasn't relaxed. Another termination of this face needn't have one. Such a field tilts a slab's levels, and makes its energy depend on its thickness. So its figures are unreliable, and none is given as a value.", "The cut breaks 1.8 Cu–Cl (2.68 Å) and 1.8 Cu–S (2.19 Å) bonds per nm², besides 1.8 Cu–Cu (2.91 Å) contacts, for the two new faces together."], "on_the_method": {"known_error": "None applies, since it gives no value."}}, "run_times": {"this_property": ["The learned potential PET-OMat, first guess at the structure, which DFT may not use (28 atoms): 10 s on 4 vCPUs (Intel Xeon).", "The learned potential PET-OMat, screening and relaxations of candidate slabs, 6 runs (at most 128 atoms): from 2.2 min (1 face) to 16 min (14 faces) on 16 vCPUs (AMD EPYC), summing to 34 min.", "r²SCAN single point, 20 runs: from 21 s (56 atoms, 3×3×3 k-mesh) to 11 min (140 atoms, 35 k-points, cell with vacuum) on 16 vCPUs, summing to 54 min.", "r²SCAN single point, 5 runs (28 atoms): from 23 s (42 k-points) to 38 s (48 k-points) on 4 vCPUs (Intel Xeon), summing to 2.4 min.", "r²SCAN relaxation in a fixed cell, 2 runs (10 k-points, cell with vacuum): 48 s (84 atoms, 14 steps) and 66 s (56 atoms, 10 steps) on 16 vCPUs.", "r²SCAN single point with band energies (84 atoms, 12 k-points, bands at 26 k-points, cell with vacuum): 62 s on 16 vCPUs (Intel Xeon).", "r²SCAN single point with band energies, 2 runs (28 atoms, bands at 1 k-point): 18 s (24 k-points) and 19 s (30 k-points) on 4 vCPUs (Intel Xeon).", "HSE06 single point with band energies (28 atoms, 24 k-points, bands at 4 k-points): 65 s on 16 vCPUs (Intel Xeon).", "HSE06 single point (56 atoms, 8 k-points, cell with vacuum): 3.0 min on 16 vCPUs (Intel Xeon).", "Together these used 26 vCPU-hours.", "These runs were for 9 cuts of its faces together."]}}